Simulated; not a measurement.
{"formula": "NaSrIrH6", "space_group": "F-43m", "property": "Mössbauer parameters", "of": {"nucleus": "193Ir"}, "method": {"name": "r²SCAN", "program": "dft", "known_error": "In our tests its isomer shifts missed 7 measured ones by 0.12 mm/s on average, of a range of 2.5, but none was in an alloy."}, "notes": ["The parameters are for atoms at rest. They are calculated with harder PAW data than usual. Velocities are for the γ ray of 73 keV.", "The isomer shift is against Ir metal, from the density at the nucleus by a straight line that is fitted to the measured shifts of 7 sites. So few sites make the known error itself unsure, and five of them are complex ions, which we calculated in salts of our own choice.", "The values leave out spin–orbit coupling.", "The remaining notes are on the crystal's structure and ground state.", "The gap in r²SCAN is typically 20 to 30% too narrow, by our tests.", "With spin–orbit coupling a gap in r²SCAN is usually too narrow, so it needn't be nearer the real one than the gap without."], "structure": {"cell": {"a": 7.451}, "sites": [["Na", "4a", 0, 0, 0], ["Sr", "4b", 0.5, 0.5, 0.5], ["Ir", "4c", 0.25, 0.25, 0.25], ["H", "24g", 0.0258, 0.25, 0.25]], "relaxed_in": "r²SCAN", "starting_structure": "a calculated one, made by putting other elements into a structure from the Materials Project or the Crystallography Open Database and relaxing it with the learned potential PET-OMat"}, "values": {"sites": {"Ir": {"isomer_shift_mm_per_s": 0.42, "quadrupole_splitting_mm_per_s": 0}}}, "ground_state": {"method": "r²SCAN", "program": "dft", "energy_above_hull_meV_per_atom": 0, "magnetic_order": "none"}, "notes_on_the_results": {"notes": ["By Löwdin's projections, Ir's d orbitals hold 8.05 electrons. These counts move charge from anions to cations, so they compare only between sites with like neighbours, and to about 0.03 electron."]}, "run_times": {"this_property": ["r²SCAN single point with electric field gradients (9 atoms, 7×7×7 k-mesh, 800 eV cutoff): 14 s on 4 vCPUs (Intel Xeon).", "r²SCAN single point (9 atoms, 7×7×7 k-mesh): 7 s on 4 vCPUs (Intel Xeon).", "Together these used 84 vCPU-seconds."]}}